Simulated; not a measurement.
{"formula": "YSe", "space_group": "Fm-3m", "property": "vacancy", "of": {"defect": "Y vacancy", "charge": 0}, "method": {"name": "r²SCAN supercell, relaxed in a fixed cell", "program": "dft", "known_error": "In 25 pure metals the vacancy's energy was 0.3 eV from the measured one on average and up to 1.1 eV off; no alloy or metallic compound was checked, and of magnetic compounds only two oxides, whose O vacancies were 0.3 and 0.9 eV too high."}, "notes": ["It is in a supercell of 54 atoms that repeats every 12.2 Å.", "Its cell was run without spin, so no moment was looked for.", "In the compound the chemical potential of Y is at most its element's, and wherever it is lower, the vacancy costs less by as much."], "caution": "Some of these results are doubtful; see the notes after them.", "structure": {"cell": {"a": 5.76}, "sites": [["Y", "4a", 0, 0, 0], ["Se", "4b", 0.5, 0.5, 0.5]], "relaxed_in": "r²SCAN", "starting_structure": "a measured one from the Crystallography Open Database"}, "values": {"formation_energy_with_its_atom_put_in_its_element_eV": 0.45, "the_same_with_no_atom_moved_eV": 0.58, "element_as": "hcp Y (space group P6_3/mmc, ferromagnetic in r²SCAN, unlike the real metal; the moments lower that metal by about 40 meV per Y atom)", "change_of_net_moment_muB": null}, "ground_state": {"method": "r²SCAN", "program": "dft", "energy_above_hull_meV_per_atom": 0, "magnetic_order": "none"}, "notes_on_the_results": {"notes": ["The energy with no atom moved is rough, since it adds the gain by relaxing as found on the relaxation's coarser k-points.", "Relaxing moves the nearest atoms: 6 Se by 0.01 Å outwards.", "The final run's finer k-points lowered the vacancy's energy by 0.11 eV, which is included. A learned potential (PET-OMat) gave DFT its first guess, and found no other low minimum by pushing the atoms around this vacancy."]}, "run_times": {"this_property": ["The learned potential PET-OMat, relaxations of a supercell with a vacancy (53 atoms, 1 defect position): 31 s on 16 vCPUs (AMD EPYC).", "r²SCAN relaxation in a fixed cell, 2 runs (16 k-points): 21 s (54 atoms, 5 steps) and 30 s (53 atoms, 7 steps) on 16 vCPUs (AMD EPYC).", "r²SCAN single point, 3 runs: from 4 s (2 atoms, 432 k-points) to 36 s (53 atoms, 16 k-points) on 4 vCPUs (AMD EPYC), summing to 46 s.", "r²SCAN single point (53 atoms, 5×5×5 k-mesh): 34 s on 16 vCPUs (AMD EPYC).", "Together these used 34 vCPU-minutes.", "Its runs, timed or not, include those on the perfect crystal, but not any shared ones behind its element's energy."]}}